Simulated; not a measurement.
{"formula": "CaSnIrO6", "space_group": "P-31c", "property": "refractive index and optical absorption", "method": {"name": "r²SCAN by independent particles, moved to HSE06's gap, without excitons, local fields, phonons or spin–orbit coupling", "program": "dft", "known_error": "We have no test on magnets, and in our tests on 54 other crystals with direct gaps over 1.2 eV, it missed the refractive index measured below the gap by 3% on average."}, "notes": ["Spin–orbit coupling, which is left out, may change the gap and this spectrum.", "The onsets share the error of HSE06's gap. In our one test on a magnet of a 4d or 5d metal HSE06's gap was about 2 eV wider than the measured one, and in 44 magnetic insulators of 3d metals it missed by 0.7 eV on average.", "The remaining notes are on the crystal's structure and ground state.", "The magnetic orders were compared without spin–orbit coupling, which is strong on Ir, and can change which is lowest.", "r²SCAN can choose the wrong magnetic order, or give one to a crystal that really has none."], "caution": "Some of these results are doubtful; see the notes after them.", "values": {"refractive_index_at_long_wavelengths": 2.44, "electronic_permittivity": 5.97, "refractive_index_at_589_nm": 3.24, "refractive_index_at_589_nm_by_polarisation": {"across c": 3.48, "along c": 2.71}, "birefringence_at_long_wavelengths": 0.337, "birefringence_at_589_nm": 1.013, "abbe_number": null, "onset_of_direct_absorption_at_1_per_μm_eV": 1.95, "onset_above_band_gap_eV": 0.12, "onset_of_direct_absorption_at_10_per_μm_eV": 2.21, "direct_absorption_at_589_nm_per_μm": 7.0, "efficiency_of_an_ideal_solar_cell_0.5_μm_thick_by_direct_absorption_percent": 23.3}, "structure": {"cell": {"a": 5.291, "c": 9.866}, "sites": [["Ca", "2b", 0, 0, 0], ["Sn", "2c", "1/3", "2/3", 0.25], ["Ir", "2d", "2/3", "1/3", 0.25], ["O", "12i", 0.0196, 0.3752, 0.6412]], "relaxed_in": "r²SCAN", "starting_structure": "a calculated one from the Alexandria database"}, "ground_state": {"method": "r²SCAN", "program": "dft", "energy_above_hull_meV_per_atom": 42, "magnetic_order": "antiferromagnetic", "kind_of_order_is_decided_in_this_method": false}, "notes_on_the_results": {"notes": ["Every transition is moved up by 1.11 eV, which makes the least direct gap 1.84 eV, as in HSE06. That is also its band gap, to within 0.02 eV.", "The transition across r²SCAN's least direct gap is weak: its Kane energy 2|p|²/m is 0.02 eV, as a mean over polarisations (0.02 across c and 0.04 along c). No transition at that point up to 3.0 eV higher has a mean Kane energy of 1 eV.", "Some polarisation reaches 1 per μm at 1.85 eV, and at 2.00 eV all of them do, a spread of 0.15 eV. By axis, it is first reached at 1.95 eV across c and 1.98 eV along c. In between, the strongest absorption falls back to 1.3 per μm, at 1.92 eV.", "Up to 9 eV, the mean ε₂, smoothed, has 6 peaks, of which the lowest in energy and the most prominent are 9.4 at 2.4 eV, 5.0 at 3.1 eV, 4.4 at 3.6 eV and 6.5 at 8.0 eV.", "Light of 589 nm lies above the direct gap, so the index there is the real part of a complex one, which we haven't tested and which can change fast with the wavelength. The mean index doesn't rise from 656 nm to 486, where it is 2.97 and 1.88, so it has no Abbe number.", "Sunlight (AM1.5G) offers 18.8 mA/cm² above the band gap of 1.83 eV, of which a film 500 nm thick on a mirror, with no reflection at its front, absorbs 16.6. With only the radiative loss of a perfect absorber with that gap, a film's efficiency would be 23.3%. That is as uncertain as the absorption near the edge.", "The shift exceeds the gap that it corrects, so the strength of the absorption near the edge is uncertain. Where that absorption is strong, the index is uncertain too, even at long wavelengths. In a magnet one shift for all transitions is crude, and those within an ion's own shell, which colour many such crystals, are missing. Its magnetic order, with its orbitals, has less symmetry than the given structure, and so adds to any difference between polarisations. Domains, or warmth, would average that part out. If p, d or f levels of Ir form a band edge, spin–orbit coupling mixes them, which can brighten a weak or forbidden transition, though not one that parity forbids, and can shrink the spread between polarisations.", "The order of its spins splits polarisations that the given structure makes alike, so the spread of the onsets is unsure, and the birefringence may owe something to that order.", "The remaining notes are on the crystal's structure and ground state.", "The magnetic order is undecided, since the states that were compared may fill their orbitals differently.", "Without a U, the gap in r²SCAN of a compound with moments on an open d shell can be several times too narrow."]}, "run_times": {"this_property": ["HSE06 single point with band energies (36 atoms, 16 k-points, bands at 6 k-points, spin-polarised): 1.7 min on 16 vCPUs (AMD EPYC).", "r²SCAN single point with independent-particle optics, 2 runs (36 atoms, 90 k-points, spin-polarised): 60 s (1 k-point for the optics, 86 empty bands) and 43 min (144 empty bands) on 16 vCPUs (AMD EPYC).", "Together these used 12 vCPU-hours."]}}